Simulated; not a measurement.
{"formula": "AcCdSbO", "space_group": "P4/nmm", "property": "Bader charges", "method": {"name": "r²SCAN, with Bader's analysis of the density", "program": "our DFT code", "known_error": "In our tests on over 100 crystals, our DFT code's and VASP's mean charges of an element differed by 0.01 e in the median, and by about 0.3 e at most, in perchlorates, where our DFT code's match a calculation with all the electrons."}, "notes": ["A Bader charge is not an oxidation state: in a salt it's usually smaller, and in an alloy it also counts how the atoms share the space.", "Our own script averages the atoms' charges, and gives any maximum of the density on a bond between two like atoms of a non-metal or metalloid to those atoms.", "The values leave out spin–orbit coupling.", "The remaining notes are on the crystal's structure and ground state.", "With spin–orbit coupling a gap in r²SCAN is usually too narrow, so it needn't be nearer the real one than the gap without."], "caution": "The crystal's structure or ground state is in some doubt; see the notes after the results.", "structure": {"origin_choice": 2, "cell": {"a": 4.443, "c": 9.967}, "sites": [["Ac", "2c", 0.25, 0.25, 0.3816], ["Cd", "2a", 0.75, 0.25, 0], ["Sb", "2c", 0.25, 0.25, 0.8108], ["O", "2b", 0.75, 0.25, 0.5]], "relaxed_in": "r²SCAN", "starting_structure": "a calculated one from the Alexandria database"}, "values": {"mean_charges_e": {"Ac": 2.14, "Cd": 0.31, "Sb": -0.99, "O": -1.46}, "mean_basin_volumes_Å3": {"Ac": 24.3, "Cd": 21.7, "Sb": 37.4, "O": 15.1}}, "ground_state": {"method": "r²SCAN", "program": "our DFT code", "energy_above_hull_meV_per_atom": 0, "magnetic_order": "none"}, "notes_on_the_results": {"notes": ["The remaining notes are on the crystal's structure and ground state.", "Without spin–orbit coupling, a narrow gap in r²SCAN of a compound of Sb, Te, Hg or Tl can be too wide as well as too narrow."]}, "run_times": {"this_property": ["Our DFT code, r²SCAN single point with Bader charges (8 atoms, 196 k-points): 22 s on 4 vCPUs (Intel Xeon)."]}}